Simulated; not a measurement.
{"formula": "Pb4FeSb6S14", "space_group": "P2_1/c", "property": "a calculation that gave no result", "of": "the electronic and static permittivities, Born charges and optical vibrations at Γ", "method": {"name": "the dielectric response, starting from the crystal as relaxed in r²SCAN0", "program": "our DFT code", "in_general": "Perturbation theory gives the electronic permittivity and, except in most magnets, the Born charges. Where it can't take the ground state's functional, another stands in. Harmonic vibrations give the ions' part. Against measurements, r²SCAN's electronic permittivity was typically 5% off (HSE06's 2%), at worst 31% high or 66% low, and the top frequency 3%. Across 120 crystals, r²SCAN's static permittivity was typically 4% off below 20, and 21% above. Our DFT code gives the electrons' response and force constants. A repeat uses VASP. Our own scripts take slopes where runs give only forces or Berry phases, impose symmetry and sum rules, find the modes, and apply Gonze and Lee's formulas."}, "notes": ["Its times may leave out other runs that it had begun."], "structure": {"cell": {"a": 4.149, "b": 19.352, "c": 15.628, "beta": 92.25}, "sites": [["Pb", "4e", 0.04, 0.1415, 0.1799], ["Pb", "4e", 0.0762, 0.2458, 0.4195], ["Fe", "2a", 0, 0, 0], ["Sb", "4e", 0.3341, 0.6604, 0.8781], ["Sb", "4e", 0.3469, 0.5557, 0.1057], ["Sb", "4e", 0.3794, 0.0563, 0.8151], ["S", "4e", 0.0098, 0.6017, 0.5865], ["S", "4e", 0.0291, 0.0091, 0.2863], ["S", "4e", 0.054, 0.1075, 0.4978], ["S", "4e", 0.1037, 0.2031, 0.7137], ["S", "4e", 0.4027, 0.7314, 0.4562], ["S", "4e", 0.4329, 0.6616, 0.1877], ["S", "4e", 0.4665, 0.5456, 0.4038]], "relaxed_in": "r²SCAN0", "starting_structure": "a measured one from the Crystallography Open Database"}, "notes_on_the_results": {"notes": ["It was stopped before it finished."]}, "run_times": {"this_calculation": ["Our DFT code, r²SCAN+rVV10 single point, 2 runs (50 atoms, spin-polarised): 32 s (8 k-points) and 2.1 min (48 k-points) on 16 vCPUs.", "Our DFT code, r²SCAN+rVV10 relaxation, 2 runs (50 atoms, spin-polarised): 3.4 min (16 k-points, 11 steps) and 4.9 min (40 k-points, 2 steps) on 16 vCPUs.", "Our DFT code, PBEsol+U single point, 3 runs (50 atoms, spin-polarised): from 25 s (8 k-points) to 2.5 min (40 k-points) on 16 vCPUs, summing to 4.1 min.", "Our DFT code, r²SCAN+rVV10 single point with band energies, 2 runs (50 atoms, 40 k-points, spin-polarised): 4.2 min (bands at 38 k-points) and 5.1 min (bands at 87 k-points) on 16 vCPUs (Intel Xeon).", "Our DFT code, PBEsol+U search for the lowest filling of the orbitals (50 atoms, 4 k-points, spin-polarised, light settings): 48 s on 16 vCPUs (AMD EPYC).", "Our DFT code, r²SCAN+rVV10 single point with Berry-phase polarisation, 6 runs (50 atoms, 54 k-points, spin-polarised): 32 to 45 min each on 32 vCPUs (AMD EPYC), summing to 3.8 h.", "Our DFT code, r²SCAN+rVV10 single point with Berry-phase polarisation, 70 runs (50 atoms, 54 k-points, spin-polarised): 31 min to 2.2 h each on 16 vCPUs, summing to 69 h.", "Our DFT code, r²SCAN+rVV10 single point with Berry-phase polarisation, with its SCF unconverged, 62 runs (50 atoms, 54 k-points, spin-polarised): 33 min to 1.9 h each on 16 vCPUs, summing to 56 h.", "Our DFT code, r²SCAN+rVV10 finite-difference Γ-point phonons with their ground state, with its SCF unconverged (50 atoms, 20 k-points, spin-polarised): 21 min on 16 vCPUs (Intel Xeon).", "Our DFT code, PBEsol+U relaxation (50 atoms, 8 k-points, spin-polarised, 10 steps): 2.2 min on 16 vCPUs (Intel Xeon).", "Our DFT code, HSE06 single point (50 atoms, 8 k-points, spin-polarised): 8.3 min on 16 vCPUs (Intel Xeon).", "Our DFT code, r²SCAN+rVV10 finite-difference Γ-point phonons with their ground state (50 atoms, 20 k-points, spin-polarised): 16 h on 16 vCPUs (Intel Xeon).", "Our DFT code, PBEsol+U single point with band energies, 2 runs (50 atoms, 40 k-points, spin-polarised): 1.7 min (bands at 36 k-points) and 1.9 min (bands at 43 k-points) on 16 vCPUs (Intel Xeon).", "Together these used 2396 vCPU-hours."]}}